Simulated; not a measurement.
{"property": "XPS core-level shifts at a defect", "host": "hexagonal La₂O₃", "formula": "La2O3", "space_group": "P-3m1", "defect": "a vacancy of O", "symbol": "v_O(+2)", "charge": 2, "series": ["Core-level shifts of the host's atoms around native defects in hexagonal La₂O₃"], "method": "Every value is calculated by DFT, and not measured, in the plane-wave PAW program VASP 6.6.1. The cell has 120 sites, on a lattice from r²SCAN in our DFT code, with one mean-value k-point, a cutoff of 410 eV and the PAW files La and O. The start is the lowest state of this charge in an earlier search of many sites, shapes and spins, in r²SCAN and HSE06. Its relaxation is in the meta-GGA r²SCAN, as a closed shell. That state's bonds, charges and core levels are used to choose at most three atoms, within 5.5 Å of the defect. On that structure, r²SCAN, the screened hybrid HSE06 and the GGA PBEsol give each one's binding energy as the difference of two total energies (ΔSCF), without and with a whole core hole. Its electron leaves the cell, the valence electrons relax, and the atoms and the other core electrons are held. The hole has no spin, and there is no spin–orbit coupling. Such an energy holds a constant of the PAW file, so only its shift is given, from a reference in the same supercell. Our own code aligns each cell with the perfect one by its far atoms' core levels, and takes out the potential of a charged defect's images, as Kumagai and Oba's point charges (Phys. Rev. B 89, 195205) in the crystal's calculated static permittivity. Bader charges are from critic2, with the smooth valence density summed in the whole density's basins, so they can differ from all-electron ones. The warm-ups start from neutral atoms' density, which in a charged cell draws a harmless warning from VASP's mixer (BRMIX).", "definitions": "A positive shift is to a higher binding energy. It's that between two peaks of one sample, with one Fermi level, in the limit of few defects. A defect that moves the Fermi level also moves all the peaks together, which isn't counted. A charged defect's own potential is counted, with no screening by free carriers or by a nearby defect of the other sign. The initial-state part is from the Kohn–Sham core level in the ground state, and the screening part is the rest, which is negative where the electrons screen the hole better than at the reference. The final state is the one that an SCF with a closed shell reached, and there are no satellites, widths or intensities. Few atoms lie beside a dilute defect, so a shift doesn't show that its peak could be seen. A small v is a vacancy.", "lab_check": "This method missed its lab check, whose mark was a mean miss of 25%. On 36 shifts of a host's atom with one or two known bonds changed, r²SCAN's mean miss was 0.63 eV, or 56% of the measured shifts' mean size (59% in HSE06 and 52% in PBEsol). Of the 34 that were measured at 0.3 eV or more, it gave 33 the right sign and 1 almost no shift, but it gave the smaller shift of Si–H in silicon the wrong sign. All are lines of O, C, Si, Ge or As, so no metal's line was checked, and none was measured at a lone defect in a bulk crystal. They are of the same bond at a surface, at an interface or in a film, where its strain, screening and charge differ. Our shift was too large in 13 of the 14 where our defect was charged (mostly O–H), and too small in 15 of the 22 where it was neutral. On 6 shifts between two forms of a guest, mostly in heavily doped or implanted samples, r²SCAN's mean miss was 2.55 eV (89%), with every sign right. Most of that miss is from two shifts in SiO₂ between forms of opposite charge, which it made about 2.5 times too large.", "known_error": "In our tests in r²SCAN, a cell about twice as large moved 35 shifts at 16 charged defects by a mean 0.02 eV (1.5% of their mean size) and at most 0.08, and 12 shifts at 6 neutral ones by a mean 0.04 eV (6%) and at most 0.15, at a deep defect in silicon. A cutoff of 600 eV with harder PAW files for the light elements moved 20 shifts by a mean 0.01 eV (0.7%). Like atoms' core levels in the perfect cells differ by up to 0.04 eV, and mostly by under 0.01, so a shift of under 0.1 eV means little. Searching 61 defects again, with three times the random moves, found a lower state at 7 of their 183 stable charges (4%).", "lines": [{"line": "O 1s", "atom": "O8", "which": "the O whose bonds the defect changes most, or one of several such, which is on or near a site of its own, 2.8 Å from the nearest part of the defect", "neighbours_in_r²SCAN": "6 La at 2.54 to 3.02 Å", "Bader_charge_in_r²SCAN_e": -1.43, "against": "the line of O on the same kind of site in the perfect crystal", "shift_eV": {"r²SCAN": 0.32, "HSE06": 0.33, "PBEsol": 0.29}, "shift_from_the_mean_line_of_all_its_sites_eV": {"r²SCAN": 0.05, "HSE06": 0.06, "PBEsol": 0.03}, "agreement_between_methods": "The three methods agree on the sign. They span 0.04 eV, or 13% of their mean size.", "parts_in_r²SCAN_eV": {"initial_state": 0.33, "screening": -0.01}, "alignment_and_images_included_in_r²SCAN_eV": 0.16, "reference_sites_in_r²SCAN": [{"is_this_atom's": true, "share": 0.33, "neighbours": "6 La at 2.73 Å", "Bader_charge_e": -1.44, "shift_from_the_mean_eV": -0.26}, {"share": 0.67, "neighbours": "4 La at 2.37 to 2.45 Å", "Bader_charge_e": -1.36, "shift_from_the_mean_eV": 0.13}]}], "structure_in_r²SCAN": {"shape": "A 4-fold site of O is empty. The empty site of O is of kind 2 of 2, which has 4 La at 2.37 to 2.45 Å in the perfect crystal.", "largest_force_eV_per_Å": 0.04, "nearest_and_most_shifted_atoms": {"columns": "atom, x, y and z (Å from the defect's middle), Bader charge (e), and initial-state shift (eV; La 3d and O 1s) from its own site in the perfect crystal, or for one of the defect's own atoms from its reference", "rows": ["La1 2.084 -1.193 0.757 +2.06 +0.16", "La2 -2.085 -1.193 0.757 +2.06 +0.17", "La3 0.001 2.408 0.753 +2.06 +0.18", "O4 1.803 -1.035 -1.615 -1.38 +0.27", "O5 -1.805 -1.036 -1.615 -1.38 +0.27", "O6 0.000 2.100 -1.618 -1.38 +0.28", "La7 0.001 0.013 -2.733 +2.07 +0.02", "O8 0.000 -2.025 1.951 -1.43 +0.33", "O9 1.780 1.035 1.964 -1.43 +0.33", "O10 -1.779 1.035 1.968 -1.43 +0.32", "La11 0.000 -0.014 3.664 +2.10 +0.05", "O12 -1.992 -3.429 0.006 -1.36 +0.18", "O13 1.993 -3.429 0.005 -1.36 +0.18", "O14 -3.974 -0.003 0.005 -1.36 +0.17", "O15 3.974 -0.003 0.005 -1.36 +0.17", "O16 -1.980 3.451 0.007 -1.36 +0.18", "O17 0.001 4.505 2.101 -1.42 +0.32", "O18 3.907 -2.246 2.106 -1.42 +0.32", "O19 -3.907 -2.248 2.106 -1.42 +0.32"]}, "primitive_cell_Å": ["3.9352 0.0000 0.0000", "-1.9676 3.4080 0.0000", "0.0000 0.0000 6.1270"], "supercell_matrix": [[2, 4, 0], [2, -2, 0], [-1, -2, -2]], "nearest_image_Å": 13.6}, "run_times": ["r²SCAN relaxation in VASP, with core levels and a triplet's single point (119 atoms): 3,169 s on 16 vCPUs (AMD EPYC).", "r²SCAN relaxation of the perfect cell in VASP, with core levels (120 atoms): 1,021 s on 16 vCPUs (AMD EPYC).", "r²SCAN single point in VASP, and its Bader charges in critic2, 2 runs (119 to 120 atoms): 481 to 1,430 s each on 16 vCPUs (AMD EPYC).", "r²SCAN single points without a core hole and with each, in VASP, from a semilocal warm-up, 2 runs (119 to 120 atoms): 1,684 to 2,306 s each on 16 vCPUs (AMD EPYC, Intel Xeon).", "HSE06 single point without a core hole, in VASP, from a semilocal warm-up, 2 runs (119 to 120 atoms): 1,607 to 1,659 s each on 16 vCPUs (AMD EPYC, Intel Xeon).", "HSE06 single point with a core hole, in VASP, from a semilocal warm-up, 3 runs (119 to 120 atoms): 1,027 to 1,934 s each on 16 vCPUs (AMD EPYC, Intel Xeon).", "PBEsol single points without a core hole and with each, in VASP, from a semilocal warm-up, 2 runs (119 to 120 atoms): 446 to 1,007 s each on 16 vCPUs (AMD EPYC).", "PBEsol single point without a core hole, in VASP, from a semilocal warm-up (120 atoms): 292 s on 16 vCPUs (AMD EPYC)."]}